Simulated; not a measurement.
{"material": "amorphous Ge₂₀Te₄₅S₃₅", "nominal_atomic_percent": {"Ge": 20.0, "S": 35.0, "Te": 45.0}, "how_its_cells_were_made": "A learned potential (a NEP) cooled 6 melts of about 100 atoms (starting temperature 1200 K) at 0.7 K/ps, under 0.3 GPa, and another, PET-MAD, annealed them. VASP, in r²SCAN+rVV10 without spin, then relaxed each glass's atoms and volume at 0 K. The melts were cooled under a load, which was chosen to bring six trial glasses near their measured densities. So fast a quench leaves more disorder than a real glass has, and the composition may really crystallise or unmix.", "caution": "Some of these results are doubtful; see the notes after them.", "cell": "Number 4 of 6. One cell's values scatter about the glass's.", "atoms_in_the_cell": {"Ge": 20, "S": 35, "Te": 45}, "structure": {"method": "A learned potential's quench, last relaxed in r²SCAN+rVV10 by our DFT code.", "cubic_cell_side_angstrom": 14.651, "positions_angstrom": {"Ge": [[12.03, 0.91, 1.47], [5.77, 9.76, 2.18], [1.25, 11.7, 1.26], [9.23, 9.26, 12.72], [8.74, 14.03, 1.32], [1.14, 3.99, 12.83], [11.41, 7.37, 12.51], [14.11, 12.44, 10.32], [9.85, 1.52, 13.59], [14.55, 3.07, 0.57], [6.37, 7.69, 14.03], [3.41, 3.07, 0.73], [1.89, 12.62, 12.73], [1.55, 13.46, 9.55], [2.6, 9.91, 3.94], [5.76, 3.96, 3.64], [6.01, 1.36, 2.31], [3.64, 9.95, 14.12], [2.05, 11.86, 6.7], [9.76, 4.28, 12.47]], "S": [[12.65, 3.07, 1.71], [3.99, 8.56, 2.86], [2.64, 11.63, 8.86], [0.92, 4.92, 10.87], [11.78, 5.2, 12.13], [5.16, 11.17, 0.58], [4.87, 1.41, 0.42], [2.42, 14.33, 11.42], [7.95, 5.52, 11.88], [10.03, 0.79, 2.49], [3.44, 11.05, 12.2], [2.44, 11.98, 3.14], [6.9, 13.99, 2.63], [6.76, 5.49, 13.59], [7.07, 8.06, 1.46], [7.46, 3.08, 2.44], [13.32, 8.39, 12.89], [9.61, 3.51, 14.56], [1.6, 2.3, 1.83], [11.72, 0.34, 13.99], [9.97, 7.74, 14.21], [14.47, 11.88, 12.47], [8.1, 0.19, 14.0], [9.81, 2.26, 11.48], [10.22, 8.4, 10.91], [3.3, 3.61, 13.21], [0.32, 5.17, 14.56], [7.01, 9.2, 12.55], [3.47, 10.29, 5.95], [14.6, 2.12, 13.2], [4.72, 1.97, 4.02], [4.14, 7.81, 13.76], [0.72, 8.83, 4.47], [2.11, 13.42, 0.13], [1.6, 9.7, 0.35]], "Te": [[9.35, 5.01, 8.82], [12.86, 8.1, 1.44], [6.55, 11.82, 10.36], [12.18, 14.24, 10.31], [9.57, 5.7, 2.81], [2.4, 4.98, 4.87], [13.13, 10.28, 9.24], [0.28, 7.04, 2.92], [13.36, 11.77, 1.77], [10.94, 8.0, 3.47], [10.32, 11.56, 13.19], [1.59, 7.64, 8.01], [9.12, 12.81, 10.1], [14.06, 12.51, 6.18], [13.25, 1.94, 9.39], [12.27, 1.96, 6.75], [6.22, 13.75, 6.86], [5.97, 7.63, 9.09], [10.68, 4.08, 4.84], [6.49, 5.02, 5.9], [11.99, 5.91, 8.82], [14.39, 8.29, 10.63], [4.14, 6.62, 6.18], [7.14, 10.9, 4.09], [9.42, 7.91, 6.47], [6.34, 10.21, 8.13], [8.57, 2.36, 5.53], [3.08, 14.13, 5.91], [5.22, 4.18, 10.14], [2.6, 3.48, 9.49], [6.99, 8.28, 5.11], [1.19, 0.6, 7.66], [3.42, 7.74, 10.08], [14.52, 2.51, 5.27], [0.55, 4.92, 7.08], [5.43, 0.01, 9.31], [9.44, 11.52, 1.19], [12.92, 6.46, 6.25], [9.02, 13.82, 7.45], [9.16, 2.26, 8.26], [5.05, 2.46, 7.97], [10.07, 10.56, 6.77], [13.79, 14.3, 2.84], [4.25, 5.25, 1.95], [12.13, 10.96, 4.91]]}}, "density": {"method": "The volume that VASP's r²SCAN+rVV10 gave after the learned potential's quench.", "known_error": "It was about 4% under the measured density in 32 chalcogenide glasses and films.", "g_per_cm3": 4.39}, "thermal_conductivity": {"method": "Calculated by the harmonic theory of Allen and Feldman, in r²SCAN+rVV10 without spin, by our plane-wave PAW DFT code. That relaxed the cell's atoms again at its volume, to 0.003 eV/Å, and found its force constants by perturbation theory, at 300 eV and Γ. They were interpolated to 4×4×4 wavevectors, with the long-ranged forces of the Born charges. A mode's diffusivity sums its couplings to the others by the heat flux, and we gave that sum's delta function a Gaussian's standard deviation of 0.42 meV, which is four spacings of the lower half of the modes. The modes have Bose–Einstein statistics, and the structure is frozen at every temperature. Anharmonicity, the long free paths of sound waves, any electrons' heat and a film's interfaces are left out.", "known_error": "It usually reads low, and it failed its check on changes. For about 35 chalcogenide glasses and films at room temperature, it gave a median of about 0.75 of the measured value, and 0.6 to 1.15 for eight in ten. Most bulk selenides read about 0.7, as did Ge₂Sb₂Te₅, the best-measured film, while one laboratory's films and two Te-rich glasses mostly read high. It followed the changes among bulk Ge–Ga–Se glasses, but among like tellurides it did worse than assuming none. Other temperatures are unchecked, and many such glasses soften or crystallise below 600 K.", "at_300_k_w_per_m_k": 0.143, "along_x_y_and_z_at_300_k_w_per_m_k": [0.164, 0.133, 0.131], "by_temperature_w_per_m_k": {"100 K": 0.127, "150 K": 0.135, "200 K": 0.139, "250 K": 0.141, "300 K": 0.143, "400 K": 0.144, "500 K": 0.145, "600 K": 0.145}}, "dielectric_response": {"method": "Perturbation theory in r²SCAN+rVV10 by our DFT code, on one shifted k-point, with the ions' part from the harmonic modes at Γ. One soft mode can dominate that part in a cell.", "known_error": "These weren't checked against measurements, and defect levels in a quenched cell's gap can inflate them. In 99 chalcogenide cells the electronic constant was a median 6% above that of a method in VASP, and the static one 9%. In this cell, the program warned that the k-points may be too few for this response.", "electronic_dielectric_constant": 9.98, "static_dielectric_constant": 19.6, "mean_born_charges_e": {"Ge": 2.69, "S": -1.6, "Te": 0.05}}, "notes_on_the_results": {"caution": ["Some or all of this glass's cells have partly unmixed, into domains about as wide as a cell. So the values can depend on the cell's size, and needn't be a uniform glass's. "]}, "run_times": ["r²SCAN+rVV10 relaxation, perturbation theory with a field and Allen–Feldman sums in our DFT code (100 atoms): 940 s on 16 vCPUs (AMD EPYC)."]}